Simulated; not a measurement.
{"formula": "YPuAs2", "space_group": "R-3m", "property": "Bader charges", "method": {"name": "r²SCAN, with Bader's analysis of the density", "program": "our DFT code", "known_error": "In our tests on over 100 crystals, our DFT code's and VASP's mean charges of an element differed by 0.01 e in the median, and by about 0.3 e at most, in perchlorates, where our DFT code's match a calculation with all the electrons."}, "notes": ["A Bader charge is not an oxidation state: in a salt it's usually smaller, and in an alloy it also counts how the atoms share the space.", "Our own script averages the atoms' charges, and gives any maximum of the density on a bond between two like atoms of a non-metal or metalloid to those atoms.", "Electrons between the atoms, as in an electride, count as an atom's unless the density has a maximum there.", "The values leave out spin–orbit coupling.", "The remaining notes are on the crystal's structure and ground state.", "A partly filled 5f shell has several states in r²SCAN, and a calculation can end in one that is up to 0.1 eV per atom above the lowest, with another gap and another ranking of the magnetic orders. In our tests, r²SCAN's volumes for metals with moments on plutonium ran from 6% too small to 10% too large.", "The ground state's moments on plutonium are the spins alone, without the orbital moments that spin–orbit coupling brings. The real moments on plutonium, and their order, may be quite different, and in many such metals they vanish.", "DFT can miss strong correlation in the 5f bands of plutonium, so the real states at the Fermi level may be quite different.", "r²SCAN can give a metal moments that are too large, or that the real one lacks, and can choose the wrong order."], "values": {"mean_charges_e": {"Y": 1.82, "Pu": 1.56, "As": -1.69}, "mean_basin_volumes_Å3": {"Y": 15.8, "Pu": 21.8, "As": 32.3}}, "structure": {"cell": {"a": 4.169, "c": 20.387}, "sites": [["Y", "3a", 0, 0, 0], ["Pu", "3b", 0, 0, 0.5], ["As", "6c", 0, 0, 0.2513]], "relaxed_in": "r²SCAN", "starting_structure": "a calculated one from the Alexandria database"}, "ground_state": {"method": "r²SCAN", "program": "our DFT code", "energy_above_hull_meV_per_atom": 3, "magnetic_order": "antiferromagnetic"}, "notes_on_the_results": {"notes": ["The remaining notes are on the crystal's structure and ground state.", "Spin–orbit coupling takes the ground state's density of states at the Fermi level from 0.09 to 0.20 per eV per atom."]}, "run_times": {"this_property": ["Our DFT code, r²SCAN single point with Bader charges (16 atoms, 512 k-points, spin-polarised): 3.0 min on 32 vCPUs (AMD EPYC)."]}}